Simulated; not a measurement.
{"formula": "ReP2O7", "space_group": "P2_1", "property": "refractive index and optical absorption", "method": {"name": "r²SCAN by independent particles, moved to HSE06's gap, without excitons, local fields, phonons or spin–orbit coupling", "program": "dft", "known_error": "We have no test on magnets, and in our tests on 54 other crystals with direct gaps over 1.2 eV, it missed the refractive index measured below the gap by 3% on average."}, "notes": ["In a magnet one shift for all transitions is crude, and those within an ion's own shell, which colour many such crystals, are missing. If p, d or f levels of Re form a band edge, spin–orbit coupling mixes them, which can brighten a weak or forbidden transition, though not one that parity forbids.", "Spin–orbit coupling, which is left out, may change the gap and this spectrum.", "The onsets share the error of HSE06's gap. In our one test on a magnet of a 4d or 5d metal HSE06's gap was about 2 eV wider than the measured one, and in 44 magnetic insulators of 3d metals it missed by 0.7 eV on average.", "The remaining notes are on the crystal's structure and ground state.", "With spin–orbit coupling a gap in r²SCAN is usually too narrow, so it needn't be nearer the real one than the gap without.", "The magnetic orders were compared without spin–orbit coupling, which is strong on Re, and can change which is lowest.", "r²SCAN can choose the wrong magnetic order, or give one to a crystal that really has none."], "caution": "The crystal's structure or ground state is in some doubt; see the notes after the results.", "values": {"refractive_index_at_long_wavelengths": 1.73, "electronic_permittivity": 3.0, "refractive_index_at_589_nm": 1.76, "refractive_index_at_589_nm_by_polarisation": {"nearly perpendicular to the ab plane": 1.73, "along b": 1.77, "at 9° from a": 1.79}, "birefringence_at_long_wavelengths": 0.046, "birefringence_at_589_nm": 0.053, "abbe_number": 30, "onset_of_direct_absorption_at_1_per_μm_eV": 3.54, "onset_above_band_gap_eV": 0.15, "onset_of_direct_absorption_at_10_per_μm_eV": 3.79, "direct_absorption_at_589_nm_per_μm": 0, "efficiency_of_an_ideal_solar_cell_0.5_μm_thick_by_direct_absorption_percent": 1.1}, "structure": {"cell": {"a": 4.882, "b": 8.102, "c": 7.049, "beta": 106.92}, "sites": [["Re", "2a", 0.2175, 0, 0.2286], ["P", "2a", 0.2265, 0.7351, 0.6072], ["P", "2a", 0.3943, 0.3137, 0.0069], ["O", "2a", 0.0384, 0.1896, 0.3331], ["O", "2a", 0.14, 0.8384, 0.4216], ["O", "2a", 0.165, 0.4452, 0.9596], ["O", "2a", 0.2775, 0.1401, 0.0109], ["O", "2a", 0.406, 0.5838, 0.5936], ["O", "2a", 0.4176, 0.8564, 0.7726], ["O", "2a", 0.4132, 0.8162, 0.1279]], "relaxed_in": "r²SCAN", "starting_structure": "a guess, made by putting other elements into another crystal's structure, and relaxing or resizing it with learned potentials"}, "ground_state": {"method": "r²SCAN", "program": "dft", "energy_above_hull_meV_per_atom": 0, "magnetic_order": "antiferromagnetic"}, "notes_on_the_results": {"notes": ["Every transition is moved up by 1.32 eV, which makes the least direct gap 3.45 eV, as in HSE06. The band gap in HSE06 is 3.39 eV, and without phonons nothing is absorbed between the two.", "The transition across r²SCAN's least direct gap is forbidden or nearly so: its Kane energy 2|p|²/m is under 0.01 eV. No transition at that point up to 3.0 eV higher has a mean Kane energy of 1 eV.", "The polarisations' onsets lie close together: their spread, from where one reaches 1 per μm to where all do, is 0.04 eV.", "Up to 10 eV, the mean ε₂, smoothed by 0.1 eV, has peaks of 1.1 at 3.9 eV and 2.3 at 6.6 eV.", "The remaining notes are on the crystal's structure and ground state.", "The ground state's band edges weren't searched for again with spin–orbit coupling, so its gap with that may be too wide.", "Without a U, the gap in r²SCAN of a compound with moments on an open d shell can be several times too narrow."]}, "run_times": {"this_property": ["HSE06 single point with band energies (40 atoms, 20 k-points, bands at 6 k-points, spin-polarised): 1.8 min on 32 vCPUs (Intel Xeon).", "r²SCAN single point with independent-particle optics (40 atoms, 72 k-points, 270 bands, k·p interpolation between the k-points, spin-polarised): 3.9 min on 16 vCPUs (Intel Xeon).", "r²SCAN single point with independent-particle optics (40 atoms, 72 k-points, 1 k-point for the optics, 76 empty bands, spin-polarised): 80 s on 16 vCPUs (Intel Xeon).", "Together these used 2.4 vCPU-hours."]}}